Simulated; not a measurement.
{"formula": "Y4Ag", "space_group": "I4/mmm", "property": "electric field gradients and quadrupole couplings", "method": {"name": "r²SCAN", "program": "dft", "known_error": "These runs use the DFT code's usual PAW data, as the ground state did."}, "notes": ["The gradients are for atoms at rest. Vzz is the tensor's principal value of largest size. A site's number counts its element's sites in the structure's order.", "The gradients are those of the magnetic state, whose order, uneven filling of the orbitals or slight distortion can give a site a gradient or an asymmetry that the structure's symmetry forbids. Where it makes a site's atoms differ, the largest is given."], "caution": "Some of these results are doubtful; see the notes after them.", "values": {"sites": {"Y1": {"Vzz_1e21_V_per_m2": 0.19, "asymmetry": 0.5}, "Y2": {"Vzz_1e21_V_per_m2": -0.68, "asymmetry": 0.65}, "Ag": {"Vzz_1e21_V_per_m2": -0.92, "asymmetry": 0.32, "Vzz_axis": "at 63° to its shortest bond (to Y)"}}}, "structure": {"cell": {"a": 3.618, "c": 22.68}, "sites": [["Y", "4e", 0, 0, 0.194], ["Y", "4e", 0, 0, 0.4195], ["Ag", "2a", 0, 0, 0]], "relaxed_in": "r²SCAN", "starting_structure": "a calculated one from the Alexandria database"}, "ground_state": {"method": "r²SCAN", "program": "dft", "energy_above_hull_meV_per_atom": 42, "magnetic_order": "antiferromagnetic"}, "notes_on_the_results": {"notes": ["At Y1 and Y2, a coarser mesh of k-points may change the gradient by up to a quarter, or by 0.04 × 10²¹ V/m² where it is small.", "The remaining notes are on the crystal's structure and ground state.", "DFT often gives a metal weak moments that the real one lacks, so this one's may not be real."]}, "run_times": {"this_property": ["r²SCAN single point with electric field gradients (10 atoms, 1,500 k-points, spin-polarised): 10 min on 16 vCPUs (Intel Xeon).", "r²SCAN single point with electric field gradients on a coarser k-mesh as a check (10 atoms, 784 k-points, spin-polarised): 4.0 min on 16 vCPUs (Intel Xeon).", "Together these used 3.7 vCPU-hours."]}}